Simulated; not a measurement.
{"formula": "Rb2NaNp3S8", "space_group": "Pc", "property": "Bader charges", "method": {"name": "r²SCAN+rVV10, with Bader's analysis of the density", "program": "our DFT code", "known_error": "In our tests on over 100 crystals, our DFT code's and VASP's mean charges of an element differed by 0.01 e in the median, and by about 0.3 e at most, in perchlorates, where our DFT code's match a calculation with all the electrons."}, "notes": ["Sites are numbered by element in the order of the structure's list, and are given only where an element's atoms differ by 0.05 e or more.", "A Bader charge is not an oxidation state: in a salt it's usually smaller, and in an alloy it also counts how the atoms share the space.", "Our own script averages the atoms' charges, and gives any maximum of the density on a bond between two like atoms of a non-metal or metalloid to those atoms.", "The values leave out spin–orbit coupling.", "The remaining notes are on the crystal's structure and ground state.", "A partly filled 5f shell has several states in r²SCAN, and a calculation can end in one that is up to 0.1 eV per atom above the lowest, with another gap and another ranking of the magnetic orders. An order of the 5f electrons can distort a crystal far more here than it really does: in our tests it strained a cubic one by 3.5%.", "The ground state's moments on neptunium are the spins alone, without the orbital moments that spin–orbit coupling brings. The real moments on neptunium, and their order, may be quite different, or they may vanish.", "r²SCAN puts the filled 5f levels of neptunium too high and the empty ones too low, so the real gap may be much wider than r²SCAN's.", "r²SCAN+rVV10 can choose the wrong magnetic order, or give one to a crystal that really has none."], "caution": "The crystal's structure or ground state is in some doubt; see the notes after the results.", "structure": {"cell": {"a": 8.088, "b": 8.027, "c": 13.892, "beta": 106.55}, "sites": [["Rb", "2a", 0, 0.2484, 0], ["Rb", "2a", 0.0046, 0.2514, 0.3394], ["Na", "2a", 0.5117, 0.2517, 0.421], ["Np", "2a", 0.4887, 0.2476, 0.9145], ["Np", "2a", 0.4963, 0.0031, 0.6671], ["Np", "2a", 0.4965, 0.4982, 0.6673], ["S", "2a", 0.3092, 0.2532, 0.7173], ["S", "2a", 0.3128, 0.0086, 0.9742], ["S", "2a", 0.3148, 0.4877, 0.978], ["S", "2a", 0.3175, 0.2574, 0.2105], ["S", "2a", 0.6783, 0.2597, 0.6295], ["S", "2a", 0.6781, 0.4815, 0.8555], ["S", "2a", 0.6795, 0.0149, 0.8588], ["S", "2a", 0.6809, 0.2516, 0.1141]], "relaxed_in": "r²SCAN+rVV10", "starting_structure": "a calculated one from the Alexandria database"}, "values": {"mean_charges_e": {"Rb": 0.84, "Na": 0.86, "Np": 2.04, "S": -1.08}, "charges_of_unlike_sites_e": {"S1": -1.05, "S2": -1.14, "S3": -1.09, "S4": -1.07, "S5": -0.97, "S6": -1.07, "S7": -1.13, "S8": -1.13}, "mean_basin_volumes_Å3": {"Rb": 28.9, "Na": 8.9, "Np": 19.0, "S": 33.9}}, "ground_state": {"method": "r²SCAN+rVV10", "program": "our DFT code", "energy_above_hull_meV_per_atom": 83, "magnetic_order": "ferromagnetic", "kind_of_order_is_decided_in_this_method": false}, "notes_on_the_results": {"notes": ["The basins leave out 9% of the cell, where the density is under 0.001 electrons per bohr³.", "The remaining notes are on the crystal's structure and ground state.", "The crystal's relaxation began in space group R3m with 14 atoms in the primitive cell, and didn't keep that symmetry.", "The magnetic order is undecided, since an order that lay near or below parallel spins in rougher runs has no final run on this structure."]}, "run_times": {"this_property": ["Our DFT code, r²SCAN+rVV10 single point with Bader charges (28 atoms, 48 k-points, spin-polarised): 59 min on 16 vCPUs (Intel Xeon)."]}}